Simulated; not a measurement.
{"formula": "CuRu2O6", "space_group": "C2", "property": "orbital make-up of the electronic states", "method": {"name": "r²SCAN+U (U = 3 eV on Cu), with Löwdin's projections of the states", "program": "our DFT code", "known_error": "In our tests on eleven compounds of Cr to Ni, VASP's U, which acts on other orbitals than our DFT code's, gave the d states 1 to 9 points more of the valence edge, in one made the lowest empty state another band's, and moved the d states' centre up by up to 0.4 eV and the anion's p down by up to 0.6 in the five where those were compared, while another choice of orbitals often changes a share by 10 to 60% of itself."}, "notes": ["Our DFT code projects the states on free atoms' orbitals, made orthogonal by Löwdin's method, and our own script averages over energy, so counts and shares are approximate.", "A shell's centre is the mean energy of the middle 80% of its filled states, over all its element's atoms, and its marks are the means around their 10% and 90% points. Its count includes its share of the bonds, so a formally empty shell has one too.", "What a shell has below the lowest energy that is counted, as in the 2s bands of N, O and F, is left out, so its count can be short.", "Energies are from the Fermi level, and states are counted down to −12 eV. A shell may have gaps between its marks, so its centre is a mean and needn't be a level. Weight in a distant band can pull a mark far out, and the centre too.", "The U lowers the filled states of the shell that it acts on and raises the empty ones, so these figures depend on its size.", "Densities of states are of both spins, and are converged to about 5%, except beside narrow peaks and in dips. Those at the Fermi level are averaged over about 0.1 eV, so beside a steep edge they take in its tail.", "The rest of the states lies in shells that aren't named, such as most elements' outer s, or in no orbital, as between the atoms. Most metals' empty p shells aren't projected on, so their neighbours' counts and shares take in part of that weight.", "The remaining notes are on the crystal's structure and ground state.", "r²SCAN+U can choose the wrong magnetic order, or give one to a crystal that really has none.", "With a U, an order of the d orbitals can distort a crystal far more than it really does."], "caution": "The crystal's structure or ground state is in some doubt; see the notes after the results.", "values": {"filled_shells": {"Cu 3d": {"electrons_per_atom": 9.1, "centre_eV": -4.27, "lower_mark_eV": -6.6, "upper_mark_eV": -1.8}, "Ru 4d": {"electrons_per_atom": 5.7, "centre_eV": -4.46, "lower_mark_eV": -7.6, "upper_mark_eV": -0.8}, "O 2p": {"electrons_per_atom": 4.8, "centre_eV": -4.24, "lower_mark_eV": -7.3, "upper_mark_eV": -1.2}}, "states_at_the_fermi_level_per_eV_per_atom": 0.16, "mean_states_per_eV_per_atom_in_ranges_from_the_fermi_level": {"−1.5 to 0 eV": 0.49, "−0.3 to 0 eV": 0.39, "0 to 0.3 eV": 0.15, "0 to 1.5 eV": 0.5}, "shares_at_the_fermi_level_percent": {"O 2p": 53, "Ru 4d": 38, "Cu 3d": 7, "the rest": 2}, "states_at_the_fermi_level_per_eV_per_atom_of_its_element": {"Cu 3d": 0.099, "Ru 4d": 0.28, "O 2p": 0.13}}, "structure": {"cell": {"a": 14.733, "b": 8.524, "c": 4.336, "beta": 90.57}, "sites": [["Cu", "2a", 0, 0, 0], ["Cu", "4c", 0.1659, 0.5042, 0.5009], ["Ru", "2a", 0, 0.6538, 0], ["Ru", "2b", 0, 0.3219, 0.5], ["Ru", "4c", 0.16, 0.8447, 0.5026], ["Ru", "4c", 0.1718, 0.1794, 0.9944], ["O", "4c", 0.0513, 0.4952, 0.7523], ["O", "4c", 0.0553, 0.8244, 0.7513], ["O", "4c", 0.0599, 0.1725, 0.7504], ["O", "4c", 0.1078, 0.3261, 0.2481], ["O", "4c", 0.1106, 0.6692, 0.2565], ["O", "4c", 0.1119, 0.0062, 0.2346], ["O", "4c", 0.2164, 0.0111, 0.7393], ["O", "4c", 0.2223, 0.6881, 0.7539], ["O", "4c", 0.2258, 0.3432, 0.7434]], "relaxed_in": "r²SCAN+U (U = 3 eV on Cu)", "starting_structure": "a calculated one from the Alexandria database"}, "ground_state": {"method": "r²SCAN+U", "program": "our DFT code", "energy_above_hull_meV_per_atom": 23, "magnetic_order": "ferrimagnetic", "kind_of_order_is_decided_in_this_method": false}, "notes_on_the_results": {"notes": ["Within 1.5 eV of the Fermi level the density of states, per eV and atom and averaged over about 0.1 eV, is highest (0.94) at +1.05 eV. It stays above half of that from +0.43 to +1.18 eV. Within 1.5 eV of the Fermi level it is lowest (0.14) at +0.10 eV.", "The remaining notes are on the crystal's structure and ground state.", "The crystal's relaxation began in space group P321 with 27 atoms in the primitive cell, and didn't keep that symmetry.", "Another structure of this formula, one built by analogy with a form of MgRu₂O₆, in space group P4_2/mnm, lies 17 meV per atom below the crystal.", "The magnetic order is undecided, since the lowest states are too close to rank with confidence.", "The electrons with a U may settle in several states, and this is the lowest that a search found in this cell.", "The crystal comes out as a metal with its U, which suits insulators: a U favours moments, and an order of charges or orbitals that would open a gap can be missed.", "The ground state leaves out spin–orbit coupling, which is strong on Ru, and can change or remove the moments, and with them the order and any gap."]}, "run_times": {"this_property": ["Our DFT code, r²SCAN+U single point with density of states (27 atoms, 200 k-points, 1,215-point k-mesh for the density of states, spin-polarised): 9.4 min on 16 vCPUs (AMD EPYC)."]}}